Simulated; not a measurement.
{"formula": "Li2CdSiS4", "space_group": "Pmn2_1", "property": "lattice thermal conductivity", "of": {"temperature_K": 300}, "method": {"name": "the phonons' Boltzmann equation with three-phonon, four-phonon and isotope scattering, and wave-like tunnelling between branches, on forces from r²SCAN", "program": "The DFT code, phono3py 4.13 and FourPhonon 1.3, with our own scripts for the force constants", "known_error": "In our test of r²SCAN near 300 K on 44 crystals that are bonded in three dimensions, it lay typically 13% above single crystals' measured values and 50% above polycrystals', and one in ten was off by a factor of 2."}, "notes": ["The crystal is taken as perfectly ordered, and any mixing of its elements on one kind of site, as in a solid solution, would usually lower the conductivity, and greatly if their masses differ widely.", "The conductivity is a mean over directions, for the perfect lattice as it is at 0 K, whether or not that survives to this temperature.", "The force constants were fitted to the forces in 86 randomly displaced supercells, with Born charges found by perturbation theory with r²SCAN.", "The strongest bonds set the cubic forces' share, which says little of a loosely held atom.", "The carriers' medians are weighted by the heat that each mode carries, and that of the free path needn't be the product of the other two. These medians follow whichever modes still carry the heat, so more scattering can raise them.", "Branches are counted from the lowest at each wavevector.", "The phonons' mesh has 441 wavevectors, and a listed mode's share of the heat is that of all its equivalent wavevectors together. The modes nearest Γ also stand for the longer waves that the mesh misses, so their shares, and those of the lowest frequencies, depend on the mesh.", "Tunnelling between branches is in the conductivity, and is left out of the shares of the heat and of the medians.", "An element's sites are numbered in the order in which the structure lists them.", "Wavevectors q are in the reciprocal axes of the conventional cell.", "The remaining notes are on the crystal's structure and ground state.", "The gap in r²SCAN is typically 20 to 30% too narrow, by our tests."], "structure": {"cell": {"a": 7.662, "b": 6.801, "c": 6.342}, "sites": [["Li", "4b", 0.2457, 0.1702, 0], ["Cd", "2a", 0, 0.3554, 0.4998], ["Si", "2a", 0, 0.6756, 1.0006], ["S", "2a", 0, 0.3761, 0.903], ["S", "2a", 0, 0.6947, 0.3361], ["S", "4b", 0.223, 0.8282, 0.8825]], "relaxed_in": "r²SCAN", "starting_structure": "a calculated one from the Open Quantum Materials Database"}, "values": {"conductivity_W_per_m_K": 5.1, "conductivity_by_axis_W_per_m_K": {"a": 6.1, "b": 3.8, "c": 5.5}, "isotopically_pure_conductivity_W_per_m_K": 5.2, "conductivity_in_100_nm_grains_W_per_m_K": 2.3, "conductivity_by_axis_within_one_100_nm_grain_W_per_m_K": {"a": 3.0, "b": 1.5, "c": 2.5}, "frequency_below_which_heat_is_carried_in_100_nm_grains_cm-1": {"50%": 46, "90%": 147}, "percent_of_heat_by_the_lowest_three_branches_in_100_nm_grains": 65, "lattice_thermal_diffusivity_mm2_per_s": 3.0, "isochoric_heat_capacity_MJ_per_m3_K": 1.7, "heat_carriers": {"median_free_path_nm": 170, "median_speed_km_per_s": 2.3, "median_lifetime_ps": 48, "percent_of_heat_capacity_that_carries_half_the_heat": 0.4}, "frequency_below_which_heat_is_carried_cm-1": {"50%": 33, "90%": 101}, "percent_of_heat_by_frequency_cm-1": {"0 to 20": 19, "20 to 40": 42, "40 to 60": 25, "60 to 80": 3, "80 to 100": 2, "100 to 120": 3, "120 to 140": 2, "140 to 160": 2, "over 160": 4}, "percent_of_heat_by_branch": {"1": 35, "2": 31, "3": 17, "4": 3, "5": 2, "6": 1, "7 to 48": 12}, "modes_that_carry_the_most_heat": [{"branch": 1, "at": "q = (0, 1/7, 0)", "equivalent_wavevectors": 2, "frequency_cm-1": 17, "speed_km_per_s": 2.3, "lifetime_ps": 320, "percent_of_heat": 3.9}, {"branch": 2, "at": "q = (1/7, 0, 0)", "equivalent_wavevectors": 2, "frequency_cm-1": 16, "speed_km_per_s": 2.5, "lifetime_ps": 250, "percent_of_heat": 3.2}, {"branch": 2, "at": "q = (0, 1/7, 1/9)", "equivalent_wavevectors": 4, "frequency_cm-1": 24, "speed_km_per_s": 2.8, "lifetime_ps": 110, "percent_of_heat": 3.2}, {"branch": 2, "at": "q = (1/7, 0, 1/9)", "equivalent_wavevectors": 4, "frequency_cm-1": 25, "speed_km_per_s": 3.1, "lifetime_ps": 91, "percent_of_heat": 3.0}, {"branch": 3, "at": "q = (1/7, 0, 1/9)", "equivalent_wavevectors": 4, "frequency_cm-1": 42, "speed_km_per_s": 4.4, "lifetime_ps": 44, "percent_of_heat": 2.9}, {"branch": 1, "at": "q = (1/7, 1/7, 1/9)", "equivalent_wavevectors": 8, "frequency_cm-1": 26, "speed_km_per_s": 2.3, "lifetime_ps": 86, "percent_of_heat": 2.9}, {"branch": 1, "at": "q = (1/7, 1/7, 0)", "equivalent_wavevectors": 4, "frequency_cm-1": 22, "speed_km_per_s": 2.3, "lifetime_ps": 140, "percent_of_heat": 2.9}, {"branch": 2, "at": "q = (1/7, 1/7, 1/9)", "equivalent_wavevectors": 8, "frequency_cm-1": 29, "speed_km_per_s": 2.5, "lifetime_ps": 71, "percent_of_heat": 2.9}], "heat_capacity_weighted_anharmonic_linewidth_percent_of_frequency": 1.5, "cubic_forces_at_classical_thermal_displacements_percent_of_harmonic": 20, "four_phonon_percent_of_heat_carrying_phonons_scattering": 10, "tunnelling_percent_of_conductivity": 2}, "ground_state": {"method": "r²SCAN", "program": "dft", "energy_above_hull_meV_per_atom": 0, "magnetic_order": "none"}, "notes_on_the_results": {"notes": ["The conductivity would be 12% higher without four-phonon scattering, and unchanged in the relaxation-time approximation.", "Our own correction for the longest sound waves, which phono3py's mesh samples poorly, gives 19% of the conductivity.", "The grains' walls are taken to scatter every phonon. The conductivity in grains includes 0.12 W/(m K) of tunnelling, which was calculated again with the walls' scattering added to the modes' widths. The values by axis within one grain include tunnelling.", "By the fitted force constants, the lowest optical mode at Γ is 52 cm⁻¹, moving the atoms mostly along a, with 76% of its kinetic energy on Cd and 20% on S (20% on S3); and the lowest mode of the waves that double the cell, at q = (0, 1/2, 0), is 36 cm⁻¹, moving the atoms mostly along a, with 62% of its kinetic energy on Cd and 29% on S (22% on S3). Under 40 cm⁻¹ the fit can be off by tens of cm⁻¹, and can hide a weak instability. A mode can be low because its atoms are heavy, so these shares needn't show which atom is held most loosely.", "A separate calculation of its harmonic spectrum, by frozen waves, found no imaginary mode at its own wavevectors."]}, "run_times": {"this_property": ["Drawing of randomly displaced supercells: 2 s on 4 vCPUs (AMD EPYC).", "r²SCAN single point, 90 runs: from 7 s (64 atoms, 4 k-points) to 33 s (80 atoms, 2×2×2 k-mesh) on 16 vCPUs, summing to 21 min.", "r²SCAN DFPT permittivity and Born charges with their ground state (16 atoms, 36 k-points, further k-points of its own for the field's response): 35 s on 16 vCPUs (AMD EPYC).", "phono3py and FourPhonon, phonon Boltzmann transport with three-phonon scattering and randomly sampled four-phonon processes, after a fit of force constants to given forces (16 atoms, 441 three-phonon q-points): 2.8 min on 16 vCPUs (Intel Xeon).", "Together these used 6.6 vCPU-hours."]}}